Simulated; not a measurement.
{"formula": "La10Si8O3", "space_group": "P6/mmm", "property": "barrier to an atom's migration", "of": {"atom": "O", "mechanism": "vacancy", "path": "the easiest that leads in all three directions"}, "method": {"name": "r²SCAN in a supercell, on paths from nudged elastic bands in the learned potential PET-MAD", "program": "The DFT code, with UPET 0.3.1 and ASE 3.30 for the paths"}, "notes": ["The barrier is the least energy, above the lowest form of one isolated vacancy, at which the hops that were found join into one network in three directions. The energy to make the vacancy, its binding to other defects, and zero-point motion are left out.", "The supercell has 63 atoms and repeats every 11.0 Å, with the crystal's lattice held. The vacancy is neutral, since the crystal is a metal.", "The potential's own figures and the size corrections come from structures that the learned potential PET-MAD relaxed and DFT didn't. The potential was trained on r²SCAN.", "Each energy has its own size correction, for the strain between the defect and its periodic copies, which the potential finds in a cell of 189 atoms.", "The limiting hop is that of DFT's path, and needn't be the one that sets the potential's own barrier.", "The search follows a limited number of forms and hops, and can miss a lower path.", "Fixed settings of the search for hops, unless a run says otherwise: BFGS relaxes the defect's forms to 0.015 eV/Å or for 150 steps, whichever comes first. Each hop is first relaxed halfway along, in up to 5 of the roomiest ways past the atoms in between. Only hops that may bear on a barrier, and a few more, get a band, by one of those ways. Another way gets one only if its middle lies below that band's top, so a lower way can be missed. A band starts with 5 to 9 images between its ends, and has springs of 1 eV/Å² and the improved tangent. FIRE moves it to 0.3 eV/Å or for 25 steps, and then, with its top image climbing and looser limits for the others, to 0.04 eV/Å or for 80 steps. A band that passes a resting place is split there. A top image that hasn't settled is then moved on its own, by BFGS. A hop is given up if its ends relax to other places, if over 0.12 eV/Å is left on its top image, or if an atom jumps over 2.2 Å between images. In a larger cell BFGS relaxes each form and saddle to 0.01 eV/Å or for 110 steps, with a saddle kept from moving along its band. Any band still running 120 minutes into the search is stopped, and so is any relaxation at 180 minutes.", "Fixed settings of DFT's correction of a hop: it takes up to 10 quasi-Newton steps, which start from the potential's force constants and move no atom over 0.2 Å. They end once the next is predicted to change the energy by under 0.02 eV, or 0.06 after the last that is allowed, and that change is added. A saddle whose first forces reach 0.15 eV/Å (rms) is also tested by a step off it, if any step is left."], "caution": "Some of these results are doubtful; see the notes after them.", "structure": {"cell": {"a": 10.982, "c": 4.679}, "sites": [["La", "1a", 0, 0, 0], ["La", "3g", 0.5, 0, 0.5], ["La", "6l", 0.2097, 0.4194, 0], ["Si", "2d", "1/3", "2/3", 0.5], ["Si", "6k", 0.2172, 0, 0.5], ["O", "3f", 0.5, 0, 0]], "relaxed_in": "r²SCAN", "starting_structure": "a measured one from the Crystallography Open Database"}, "values": {"barrier_in_all_three_directions_eV": 2.61, "hops_calculated_in_DFT": [{"between": "two O sites", "length_Å": 5.49, "direction": "along a", "saddle_above_the_lowest_form_eV": 2.21}, {"between": "two O sites", "length_Å": 4.68, "direction": "along c", "saddle_above_the_lowest_form_eV": 2.61}, {"between": "two O sites", "length_Å": 7.21, "direction": "along ⟨102⟩", "saddle_above_the_lowest_form_eV": 2.81}], "neighbours_of_the_moving_atom": {"at_the_limiting_saddle": "1 Si at 1.73 Å and 2 La at 2.33 Å", "nearest_other_atom_there": "La at 3.12 Å", "nearest_Si_there_had_they_not_moved": "1.45 Å", "nearest_Si_when_it_is_on_its_lattice_site": "8 at 3.89 to 3.94 Å"}, "size_correction_in_the_barrier_eV": -0.16, "by_the_learned_potential_alone": {"barrier_in_all_three_directions_eV": 2.18, "energies_along_the_limiting_hop_without_size_correction_eV": [0.0, 0.49, 1.84, 2.27, 1.99, 1.84, 2.03, 2.27, 1.83, 0.63, 0.0], "limiting_hop_bows_by_Å": 2.8}}, "ground_state": {"method": "r²SCAN", "program": "dft", "energy_above_hull_meV_per_atom": 8, "magnetic_order": "none"}, "notes_on_the_results": {"notes": ["In PET-MAD the perfect supercell is slightly unstable: relaxed from small random shifts, its atoms end up to 0.18 Å from their sites, and its energy falls by 0.5 meV per atom, or 0.03 eV in all. The hops are those of the distorted supercell, with one of each kind standing for the rest.", "As the potential relaxes it, the path of the 2.61 eV hop bows 2.8 Å, so there may be other ways between its ends, which weren't followed.", "In the potential, and before any correction for the cell's size, the limiting hop has a resting place on the way, 0.44 eV below the saddle.", "On the potential's vacancy and saddle, r²SCAN found forces of 0.11 eV/Å (rms). Relaxing them in r²SCAN moved atoms by up to 0.17 Å. That took 2 steps for the vacancy and 3 steps for the saddle.", "The easiest path, which crosses the crystal in the ab plane, takes 2.21 eV, by a calculation that rests partly on structures which only the potential relaxed.", "In the supercell the potential has 2.27 eV for the saddle that limits its own easiest path, and on the same structures, with no atom moved, a second potential, PET-OMat, has 2.31 eV."]}, "run_times": {"this_property": ["The learned potential PET-MAD, relaxations and nudged elastic bands for a vacancy's hops, then single points of the smaller cell in PET-OMat (62 atoms, at least 3 paths, minima and saddles relaxed again with 188 atoms): 21 min on 16 vCPUs (AMD EPYC).", "The learned potential PET-MAD, finite-difference Hessian to precondition DFT's steps, 4 runs (62 atoms): 36 to 73 s each on 4 vCPUs, summing to 3.2 min.", "r²SCAN single point, 13 runs (62 atoms, 48 k-points): 2.4 to 6.6 min each on 16 vCPUs (AMD EPYC), summing to 43 min.", "Together these used 17 vCPU-hours."]}}